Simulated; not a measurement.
{"title": "Selective deposition: binding and first reactions of Ir(MeCp)(chd) [(1,3-cyclohexadiene)(methylcyclopentadienyl)iridium] on bare Cu(111)", "notation": "A star marks what is bound to the surface. MeCp is methylcyclopentadienyl and chd is 1,3-cyclohexadiene.", "series": [{"series": "Selective deposition: Ir(MeCp)(chd) [(1,3-cyclohexadiene)(methylcyclopentadienyl)iridium] on each surface", "what_changes": "the surface"}, {"series": "Selective deposition: each precursor on bare Cu(111)", "what_changes": "the precursor"}], "method": {"slab": "The slab was cut from the bulk crystal, with 4 atomic layers. The lowest 2 are held at the bulk's places. For this record DFT relaxed all but the 32 held atoms of the slab's 64 (Cu₆₄), in a periodic cell of 10.07 by 10.07 Å at 120° (0.88 nm²) that is 27.5 Å high.", "dft": "Plane-wave PAW DFT, with a cutoff of 570 eV (around which the plane waves fade out), a 4×4 mesh of k-points shifted from Γ by 0.5 and 0.5 of a step, Gaussian smearing of 0.2 eV and a dipole correction. Each gas is one molecule in a box, at the same cutoff. Structures were converged on r²SCAN+rVV10's own forces, to 0.03 eV/Å unless a doubt says otherwise, by our optimiser, in which a learned potential only chooses the next point. Each energy is then a single point with a search for lower electronic states, magnetic ones included. The values in optB88-vdW, rev-vdW-DF2 and RPBE are such single points on r²SCAN+rVV10's structures, and not those methods' own minima or saddles. RPBE has no dispersion term, so can put a state that dispersion binds, as it does a large adsorbed molecule, far too high.", "search_for_poses": "Poses of the whole molecule were proposed by the learned potential PET-MAD-S 1.6.0 and another learned potential, from 240 starts and by brief heating. DFT relaxed 7 of the lowest. The bound state is the lowest that stayed whole, of those and of the reactions' own starts, and a lower one may exist.", "search_for_reactions": "The sorts of reaction were chosen by rule, from the molecule's groups and the face's sites. Each was searched with the potential PET-MAD (PET-MAD-S 1.6, learned from r²SCAN without spin), with D3(BJ) added, from many docked starts at a few sites of each kind and from the lowest poses, by climbing from half-made bonds and by driving them. DFT followed the likeliest paths of the likeliest sorts, going by their tops and by how firmly their products are held. A product is its own path's, and a lower one may lie at another site. A saddle has a negative curvature in DFT, and was followed down on both sides. No barrier was searched for between the gas, the bound state and a path's own start. A lower path, or another reaction altogether, may exist.", "warnings": "The optimiser's points go through the program's interface for dynamics, which can warn of a trajectory's energy whenever the search jumps to an unrelated structure. A real change of electronic state at a given structure shows against its single point, and is then listed as a doubt.", "states": "All of these are r²SCAN+rVV10's, unless a key names another method. An atom's number is its place in the cell, and a bonded neighbour is any atom within about 1.3 times the sum of the covalent radii, which at a saddle can be a mere contact. Energies count from the surface before the step, with any arriving gas far away. An imaginary wavenumber is from DFT's curvature along a direction that the optimiser's model gave, so its size is a lower limit. Where a molecule has no bound empty level, its LUMO is a state of its box. A d band's centre is taken from 10 eV below the Fermi level to 5 eV above. The dipole is the whole cell's, and is positive where its positive end is on top. Lists of vibrations hold the other atoms still, and so can give a smaller imaginary one. Positions are those of the molecule and the atoms that hold it, with the vacuum along +z."}, "known_errors": ["This method's transition states missed our check against measurements: r²SCAN+rVV10 put 18 of 19, mostly of small molecules on silicon and metals, lower against the gas than experiments do, and was off by 0.38 eV on average (76% of their mean size, or 3.7 decades in a rate at 250 °C), and rev-vdW-DF2 by 0.30 eV (59%). A second check judged r²SCAN+rVV10's mean errors by pass marks that we fixed beforehand. Its measurements are mostly of small molecules, and its desorptions mostly of weakly bound ones, near 200 K. The 55 free-energy barriers to desorption from metals were 22% off, mostly too high, which passes, but is no better than guessing one value for all (rev-vdW-DF2 was 30% off, mostly too low, and misses). Without Au and Ag r²SCAN+rVV10's error is 32%, which would miss. The 31 on bare oxides and graphite were 18% off, which passes (rev-vdW-DF2 was 29% off, and misses). The 20 prefactors of desorption were 1.5 decades off, mostly too high, which only just passes, but is no better than guessing one value for all. The 16 free-energy barriers to a first reaction on metals were 26% off, mostly too low, which misses (rev-vdW-DF2 was 26% off, mostly too low, and misses). The 14 free-energy barriers to a layer's decomposition on metals were 51% off, mostly too high, which misses, and is no better than guessing one value for all (rev-vdW-DF2 was 50% off, and misses). The worst was four times too high, in a perfect layer that left its fragments no free site, and 3 more layers gave no value. The 10 chances that a precursor reacts at a collision were 4.2 decades off, too high in 8, which misses, and is no better than guessing one value for all (rev-vdW-DF2 was 4.0 decades off, too high in 8, and misses). About half of those references are our estimates from the dose that saturates a face, whereas the calculation is for its best site. The 12 chances that H₂ or CH₄ reacts at a collision with a metal were 1.6 decades off, too high in 12, which passes (rev-vdW-DF2 was 1.0 decades off, too high in 10, and passes). The 43 full layers' densities were 27% off, which misses. On metals the outcome was right for 42 of 43 molecules that react on heating, and 18 of 27 that leave whole, which misses. Another 5 of its slowest cases hadn't ended. No rate was checked for a precursor of Mo, Ru or Hf, on a native oxide, or for any precursor on a layer.", "In r²SCAN+rVV10, 39 bound states moved by 0.02 eV on average (1% of the binding), and by 0.2 eV at most. The tops of 34 fastest reactions moved by 0.11 eV (11% of the barrier): four were lower by 0.1 to 0.5 eV, and three were higher, the worst by 0.8 and 1.2 eV. Once a slower reaction's top fell by 0.5 eV, which made it the fastest. Both searches share their potentials and their rules for sites, so they can miss the same path.", "Outside the rates, energies are electronic ones, extrapolated to no smearing, with no zero-point, thermal or entropy terms and no spin–orbit coupling. They hold for this slab and coverage, and the slab's size wasn't varied for this case.", "The face is one ideal slab, without steps, defects or impurities other than any that its description names, and it carries one such molecule in each cell.", "These are calculated steps on ideal slabs, and no forecast of whether or where a film grows, even where the methods agree. A rule that we built on such steps called 22 of 50 published cases of selective deposition rightly (44%), where always saying “no selectivity” gets 25."], "binding": {"value": {"quantity": "adsorption energy, which is negative where it binds. With its sign turned it's the barrier to desorption, if none lies in the way of adsorption", "eV": {"r²SCAN+rVV10": -0.92, "optB88-vdW": -0.82, "rev-vdW-DF2": -0.67, "RPBE": 0.48}, "agreement": "The slab's 3 methods with dispersion agree on the sign, and span 0.25 eV, or 27% of r²SCAN+rVV10's value. RPBE, without dispersion, has the opposite sign to r²SCAN+rVV10."}, "relaxed_poses_above_the_lowest_in_r²SCAN+rVV10_eV": "0.00, 0.00, 0.01, 0.04, 0.10, 0.10, 0.18. These are the relaxations' own energies, before any search for a lower magnetic state.", "held_by": "no bond or hydrogen bond, going by distances", "shortest_distances_Å": {"its C to the face's Cu": 2.74}, "states": {"the surface alone": {"bonded_neighbours_Å": {"Cu54": "9 Cu at 2.50 to 2.52", "Cu57": "9 Cu at 2.50 to 2.52"}, "bader_charges_e": {"Cu54": -0.03, "Cu57": -0.03}, "work_function_eV": 4.93, "d_band_centres_from_the_fermi_level_eV": {"Cu54": -2.64, "Cu57": -2.64}, "dipole_e_Å": 0.0}, "the free molecule": {"bonded_neighbours_Å": {"Ir65": "9 C at 2.11 to 2.27", "C70": "H77 1.08, C69 1.42, C71 1.43, Ir65 2.27", "H74": "C68 1.09"}, "bader_charges_e": {"Ir65": 0.56, "C70": -0.09, "H74": 0.0}, "homo_lumo_gap_eV": {"r²SCAN+rVV10": 4.47}}, "the bound molecule": {"bonded_neighbours_Å": {"Cu54": "9 Cu at 2.49 to 2.53", "Cu57": "9 Cu at 2.51 to 2.55", "Ir65": "9 C at 2.11 to 2.28", "C70": "H77 1.08, C69 1.43, C71 1.43, Ir65 2.28", "H74": "C68 1.10"}, "bader_charges_e": {"Cu54": -0.02, "Cu57": 0.04, "Ir65": 0.55, "C70": -0.13, "H74": 0.01, "sum over the atoms from the gas": 0.03}, "work_function_eV": 4.0, "dipole_e_Å": 0.46}}, "vibrations": {"method": "r²SCAN+rVV10, harmonic, with imaginary wavenumbers written as negative", "moving_atoms": "C12H15Ir", "zero_point_energy_less_the_reactants_eV": -0.02, "wavenumbers_per_cm": [3221, 3218, 3206, 3194, 3172, 3158, 3112, 3111, 3104, 3061, 3058, 3037, 2997, 2982, 2924, 1493, 1482, 1475, 1465, 1460, 1437, 1430, 1415, 1395, 1389, 1367, 1346, 1337, 1330, 1269, 1263, 1238, 1231, 1199, 1149, 1117, 1071, 1056, 1043, 1037, 1032, 1026, 1023, 1019, 980, 958, 921, 909, 889, 883, 881, 859, 859, 838, 833, 824, 812, 791, 653, 628, 609, 580, 562, 527, 460, 429, 408, 388, 361, 318, 301, 256, 215, 147, 132, 111, 107, 43, 38, 34, 25, 14, 9, 7]}, "positions_Å": "Cu54 1.24 8.00 12.12; Cu57 5.03 5.82 12.17; Ir65 3.89 6.05 16.91; C66 2.66 5.68 15.13; C67 2.84 7.10 15.28; C68 1.75 8.10 15.50; C69 4.23 7.39 15.10; C70 4.93 6.16 14.89; C71 3.97 5.10 14.94; H72 1.72 5.15 15.16; H73 2.13 9.00 15.98; H74 1.31 8.40 14.54; H75 0.95 7.67 16.10; H76 4.68 8.37 15.16; H77 6.00 6.05 14.80; H78 4.18 4.05 14.82; C79 2.95 4.30 19.22; C80 2.25 5.64 19.44; C81 2.99 6.74 18.71; C82 4.42 6.84 18.80; C83 5.08 5.58 18.60; C84 4.17 4.50 18.34; H85 3.25 3.85 20.18; H86 2.28 3.59 18.74; H87 1.22 5.60 19.07; H88 2.18 5.89 20.51; H89 2.46 7.69 18.64; H90 4.97 7.76 18.90; H91 6.16 5.51 18.52; H92 4.62 3.58 17.97"}, "reactions": [{"sort": "scission of its Ir–MeCp bond", "equation": "Ir(MeCp)(chd) → Ir(chd)* + MeCp*", "reacting_bonds": {"where_the_path's_search_began": "with the molecule's Ir brought to a Cu atom bonded to nine Cu, and its C to a Cu atom bonded to nine Cu", "bonds_to_break": ["Ir65–C66", "Ir65–C67", "Ir65–C69", "Ir65–C70", "Ir65–C71"], "pairs_that_the_search_drew_together": ["Ir65–Cu60", "C70–Cu59"]}, "outcome": "Two saddles were found on the path. The product has a lower form, which a learned potential found and DFT relaxed, and the way to it wasn't calculated. The reaction energy is that form's.", "values": [{"quantity": "barrier, from the bound molecule to the highest saddle", "eV": {"r²SCAN+rVV10": 0.89, "optB88-vdW": 0.86, "rev-vdW-DF2": 0.93, "RPBE": 1.61}, "agreement": "The slab's 3 methods with dispersion span 0.07 eV, or 8% of r²SCAN+rVV10's value."}, {"quantity": "energy of the highest saddle, from the reactants apart", "eV": {"r²SCAN+rVV10": -0.03, "optB88-vdW": 0.05, "rev-vdW-DF2": 0.26, "RPBE": 2.1}, "agreement": "The slab's 3 methods with dispersion lie on both sides of zero, and span 0.29 eV."}, {"quantity": "reaction energy with all the products on the surface, from the reactants apart", "eV": {"r²SCAN+rVV10": -1.58, "optB88-vdW": -1.16, "rev-vdW-DF2": -0.97, "RPBE": 1.43}, "agreement": "The slab's 3 methods with dispersion agree on the sign, and span 0.61 eV, or 39% of r²SCAN+rVV10's value. RPBE, without dispersion, has the opposite sign to r²SCAN+rVV10."}], "states": [{"state": "the path's start", "is": "a minimum", "energy_eV": -0.81, "lengths_Å": {"Ir65–C66": 2.18, "Ir65–C67": 2.21, "Ir65–C69": 2.28, "Ir65–C70": 2.28, "Ir65–C71": 2.19, "Ir65–Cu60": 4.16, "C70–Cu59": 3.64}, "bonded_neighbours_Å": {"Cu59": "9 Cu at 2.50 to 2.52", "Cu60": "9 Cu at 2.51 to 2.53", "Ir65": "9 C at 2.11 to 2.28", "C66": "H72 1.08, C71 1.44, C67 1.44, Ir65 2.18", "C67": "C69 1.43, C66 1.44, C68 1.49, Ir65 2.21", "C69": "H76 1.08, C70 1.42, C67 1.43, Ir65 2.28", "C70": "H77 1.08, C69 1.42, C71 1.43, Ir65 2.28", "C71": "H78 1.08, C70 1.43, C66 1.44, Ir65 2.19"}, "bader_charges_e": {"Cu59": -0.03, "Cu60": 0.0, "Ir65": 0.56, "C66": -0.12, "C67": -0.09, "C69": -0.11, "C70": -0.1, "C71": -0.11, "sum over the atoms from the gas": -0.01}, "work_function_eV": 4.24, "dipole_e_Å": 0.34}, {"state": "saddle 1", "is": "a saddle", "energy_eV": -0.03, "lengths_Å": {"Ir65–C66": 2.1, "Ir65–C67": 2.44, "Ir65–C69": 2.96, "Ir65–C70": 2.88, "Ir65–C71": 2.29, "Ir65–Cu60": 2.92, "C70–Cu59": 2.97}, "imaginary_wavenumber_per_cm": 52, "bonded_neighbours_Å": {"Cu59": "9 Cu at 2.47 to 2.55", "Cu60": "9 Cu at 2.50 to 2.58, Ir65 2.92", "Ir65": "C84 2.10, C66 2.10, C81 2.11, C83 2.15, C82 2.17, C71 2.29, C67 2.44, Cu60 2.92", "C66": "H72 1.08, C67 1.43, C71 1.44, Ir65 2.10", "C67": "C66 1.43, C69 1.44, C68 1.49, Ir65 2.44", "C69": "H76 1.09, C70 1.40, C67 1.44", "C70": "H77 1.08, C69 1.40, C71 1.42", "C71": "H78 1.08, C70 1.42, C66 1.44, Ir65 2.29"}, "bader_charges_e": {"Cu59": 0.0, "Cu60": -0.03, "Ir65": 0.46, "C66": -0.12, "C67": -0.08, "C69": -0.14, "C70": -0.07, "C71": -0.12, "sum over the atoms from the gas": 0.04}, "work_function_eV": 3.19, "dipole_e_Å": 0.85}, {"state": "intermediate 1", "is": "a minimum", "energy_eV": -1.12, "lengths_Å": {"Ir65–C66": 2.21, "Ir65–C67": 3.21, "Ir65–C69": 4.24, "Ir65–C70": 4.21, "Ir65–C71": 3.14, "Ir65–Cu60": 3.69, "C70–Cu59": 2.5}, "bonded_neighbours_Å": {"Cu59": "9 Cu at 2.47 to 2.58", "Cu60": "C71 2.30, 9 Cu at 2.52 to 2.60", "Ir65": "C82 2.14, C83 2.15, C84 2.16, C81 2.17, C66 2.21, Cu53 2.48, Cu56 2.50, Cu57 2.65", "C66": "H72 1.09, C67 1.47, C71 1.47, Ir65 2.21", "C67": "C69 1.38, C66 1.47, C68 1.48", "C69": "H76 1.08, C67 1.38, C70 1.45, Cu55 2.30", "C70": "H77 1.09, C71 1.39, C69 1.45", "C71": "H78 1.08, C70 1.39, C66 1.47, Cu60 2.30"}, "bader_charges_e": {"Cu59": 0.03, "Cu60": 0.14, "Ir65": 0.19, "C66": -0.12, "C67": -0.03, "C69": -0.13, "C70": -0.15, "C71": -0.11, "sum over the atoms from the gas": -0.26}, "work_function_eV": 3.42, "dipole_e_Å": 0.74, "other_bonds_since_the_reactants": "Cu53–Ir65, Cu55–C69, Cu56–Ir65, Cu57–Ir65 and Cu60–C71 formed"}, {"state": "saddle 2", "is": "a saddle", "energy_eV": -0.97, "lengths_Å": {"Ir65–C66": 2.55, "Ir65–C67": 3.48, "Ir65–C69": 4.62, "Ir65–C70": 4.67, "Ir65–C71": 3.53, "Ir65–Cu60": 3.7, "C70–Cu59": 2.24}, "imaginary_wavenumber_per_cm": 46, "bonded_neighbours_Å": {"Cu59": "C70 2.24, 9 Cu at 2.50 to 2.57", "Cu60": "C71 2.27, 9 Cu at 2.49 to 2.65", "Ir65": "C82 2.13, C83 2.13, C84 2.18, C81 2.18, Cu53 2.45, Cu56 2.48, Cu57 2.63", "C66": "H72 1.10, C67 1.43, C71 1.43", "C67": "C69 1.41, C66 1.43, C68 1.49", "C69": "H76 1.08, C67 1.41, C70 1.44, Cu55 2.35", "C70": "H77 1.09, C71 1.42, C69 1.44, Cu59 2.24", "C71": "H78 1.08, C70 1.42, C66 1.43, Cu60 2.27"}, "bader_charges_e": {"Cu59": 0.09, "Cu60": 0.13, "Ir65": 0.1, "C66": -0.14, "C67": -0.04, "C69": -0.13, "C70": -0.16, "C71": -0.12, "sum over the atoms from the gas": -0.36}, "work_function_eV": 3.39, "dipole_e_Å": 0.76, "other_bonds_since_the_reactants": "Cu53–Ir65, Cu55–C69, Cu56–Ir65 and Cu57–Ir65 formed"}, {"state": "the path's end", "is": "a minimum", "energy_eV": -1.47, "lengths_Å": {"Ir65–C66": 3.89, "Ir65–C67": 4.82, "Ir65–C69": 4.02, "Ir65–C70": 4.16, "Ir65–C71": 4.9, "Ir65–Cu60": 3.65, "C70–Cu59": 2.36}, "bonded_neighbours_Å": {"Cu59": "C71 2.16, C70 2.36, 9 Cu at 2.49 to 2.63", "Cu60": "9 Cu at 2.47 to 2.56", "Ir65": "C82 2.12, C84 2.14, C83 2.15, C81 2.16, Cu53 2.44, Cu56 2.49, Cu57 2.52", "C66": "H72 1.08, C67 1.42, C71 1.44, Cu55 2.29", "C67": "C66 1.42, C69 1.43, C68 1.50", "C69": "H76 1.08, C70 1.43, C67 1.43, Cu54 2.17", "C70": "H77 1.08, C71 1.42, C69 1.43, Cu59 2.36", "C71": "H78 1.08, C70 1.42, C66 1.44, Cu59 2.16"}, "bader_charges_e": {"Cu59": 0.12, "Cu60": 0.05, "Ir65": 0.03, "C66": -0.15, "C67": -0.08, "C69": -0.15, "C70": -0.13, "C71": -0.15, "sum over the atoms from the gas": -0.47}, "work_function_eV": 3.57, "dipole_e_Å": 0.67, "other_bonds_since_the_reactants": "Cu53–Ir65, Cu54–C69, Cu55–C66, Cu56–Ir65, Cu57–Ir65 and Cu59–C71 formed"}, {"state": "the settled product", "bonded_neighbours_Å": {"Cu59": "9 Cu at 2.47 to 2.56", "Cu60": "9 Cu at 2.47 to 2.55", "Ir65": "C82 2.13, C84 2.13, C83 2.14, C81 2.14, Cu53 2.42, Cu57 2.46, Cu56 2.57", "C66": "H72 1.08, C67 1.42, C71 1.44, Cu50 2.27", "C67": "C66 1.42, C69 1.43, C68 1.50", "C69": "H76 1.08, C67 1.43, C70 1.44, Cu54 2.21", "C70": "H77 1.08, C71 1.42, C69 1.44, Cu55 2.25", "C71": "H78 1.08, C70 1.42, C66 1.44, Cu55 2.26"}, "bader_charges_e": {"Cu59": -0.01, "Cu60": -0.01, "Ir65": 0.01, "C66": -0.14, "C67": -0.07, "C69": -0.15, "C70": -0.14, "C71": -0.15}, "work_function_eV": 3.58, "dipole_e_Å": 0.67}], "vibrations_at_its_top": {"method": "r²SCAN+rVV10, harmonic, with imaginary wavenumbers written as negative", "moving_atoms": "C12H15Ir", "zero_point_energy_less_the_reactants_eV": -0.1, "wavenumbers_per_cm": [3214, 3176, 3131, 3109, 3088, 3088, 3087, 3054, 3037, 3033, 3032, 3006, 2994, 2977, 2942, 1492, 1480, 1476, 1462, 1458, 1432, 1425, 1411, 1409, 1395, 1374, 1338, 1333, 1310, 1266, 1257, 1234, 1225, 1190, 1136, 1113, 1066, 1048, 1036, 1033, 1032, 1022, 1018, 1013, 979, 966, 918, 913, 888, 870, 868, 858, 853, 845, 830, 806, 791, 642, 635, 625, 602, 584, 566, 537, 440, 419, 370, 348, 320, 264, 256, 178, 159, 146, 131, 113, 85, 74, 59, 50, 27, 17, 13, -64]}, "positions_Å": {"saddle 1": "Cu59 7.56 1.47 12.13; Cu60 6.29 3.66 12.27; Ir65 5.59 3.94 15.09; C66 5.31 2.39 16.49; C67 4.38 1.87 15.54; C68 2.89 1.85 15.69; C69 5.12 1.05 14.61; C70 6.49 1.21 14.88; C71 6.63 2.10 15.98; H72 5.06 2.76 17.47; H73 2.39 2.03 14.74; H74 2.55 0.88 16.06; H75 2.56 2.62 16.39; H76 4.68 0.25 14.03; H77 7.31 0.71 14.38; H78 7.56 2.32 16.48; C79 5.86 5.52 17.60; C80 4.37 5.58 17.24; C81 4.18 5.36 15.76; C82 5.06 6.03 14.84; C83 6.44 5.91 15.15; C84 6.68 5.19 16.37; H85 6.21 6.47 18.01; H86 6.05 4.77 18.37; H87 3.81 4.82 17.79; H88 3.93 6.54 17.52; H89 3.15 5.23 15.42; H90 4.70 6.57 13.96; H91 7.22 6.28 14.49; H92 7.71 4.89 16.55", "the settled product": "Cu50 3.71 -0.76 12.25; Cu53 2.45 5.83 12.05; Cu54 6.29 -0.73 12.23; Cu55 5.03 1.52 12.21; Cu56 3.75 3.71 12.21; Cu57 5.09 5.83 12.10; Cu59 7.58 1.46 12.12; Cu60 6.30 3.67 12.12; Ir65 3.70 5.46 14.09; C66 3.59 -0.07 14.41; C67 4.58 -1.08 14.50; C68 4.36 -2.47 15.00; C69 5.86 -0.44 14.38; C70 5.64 0.98 14.30; C71 4.24 1.21 14.30; H72 2.54 -0.20 14.65; H73 5.11 -3.17 14.62; H74 4.43 -2.47 16.10; H75 3.37 -2.85 14.73; H76 6.80 -0.92 14.63; H77 6.41 1.73 14.46; H78 3.76 2.17 14.45; C79 5.87 4.97 16.02; C80 4.80 3.97 16.48; C81 3.44 4.35 15.91; C82 2.99 5.70 16.08; C83 3.98 6.69 15.82; C84 5.24 6.18 15.38; H85 6.51 5.28 16.86; H86 6.53 4.50 15.28; H87 5.06 2.95 16.17; H88 4.72 3.95 17.57; H89 2.68 3.57 15.93; H90 1.96 5.97 16.27; H91 3.73 7.74 15.79; H92 5.93 6.90 14.96"}}, {"sort": "scission of its Ir–chd bond", "equation": "Ir(MeCp)(chd) → Ir(MeCp)* + chd*", "reacting_bonds": {"where_the_path's_search_began": "with the molecule's Ir brought to a Cu atom bonded to nine Cu, and its C to a Cu atom bonded to nine Cu", "bonds_to_break": ["Ir65–C81", "Ir65–C82", "Ir65–C83", "Ir65–C84"], "pairs_that_the_search_drew_together": ["Ir65–Cu49", "C83–Cu64"]}, "outcome": "Three saddles were found on the path.", "values": [{"quantity": "barrier, from the bound molecule to the highest saddle", "eV": {"r²SCAN+rVV10": 0.99, "optB88-vdW": 0.87, "rev-vdW-DF2": 0.96, "RPBE": 1.62}, "agreement": "The slab's 3 methods with dispersion span 0.12 eV, or 12% of r²SCAN+rVV10's value."}, {"quantity": "energy of the highest saddle, from the reactants apart", "eV": {"r²SCAN+rVV10": 0.08, "optB88-vdW": 0.05, "rev-vdW-DF2": 0.29, "RPBE": 2.1}, "agreement": "The slab's 3 methods with dispersion agree on the sign, and span 0.24 eV, about a value near zero. RPBE, without dispersion, has the same sign as r²SCAN+rVV10."}, {"quantity": "reaction energy with all the products on the surface, from the reactants apart", "eV": {"r²SCAN+rVV10": -1.0, "optB88-vdW": -1.04, "rev-vdW-DF2": -0.71, "RPBE": 0.74}, "agreement": "The slab's 3 methods with dispersion agree on the sign, and span 0.33 eV, or 33% of r²SCAN+rVV10's value. RPBE, without dispersion, has the opposite sign to r²SCAN+rVV10."}], "notes": ["Where two minima follow each other on the path, the saddle between them wasn't located. They can differ in conformation or in bonding."], "states": [{"state": "saddle 1", "is": "a saddle", "energy_eV": 0.08, "lengths_Å": {"Ir65–C81": 2.14, "Ir65–C82": 2.14, "Ir65–C83": 2.15, "Ir65–C84": 2.13, "Ir65–Cu49": 2.82, "C83–Cu64": 3.11}, "imaginary_wavenumber_per_cm": 70, "bonded_neighbours_Å": {"Cu49": "9 Cu at 2.50 to 2.66, Ir65 2.82", "Cu64": "9 Cu at 2.47 to 2.55", "Ir65": "C84 2.13, C82 2.14, C81 2.14, C83 2.15, C69 2.18, C67 2.34, C70 2.34, Cu49 2.82", "C81": "H89 1.09, C82 1.42, C80 1.52, Ir65 2.14", "C82": "H90 1.09, C81 1.42, C83 1.43, Ir65 2.14", "C83": "H91 1.09, C84 1.42, C82 1.43, Ir65 2.15", "C84": "H92 1.09, C83 1.42, C79 1.52, Ir65 2.13"}, "bader_charges_e": {"Cu49": 0.03, "Cu64": -0.02, "Ir65": 0.42, "C81": -0.06, "C82": -0.11, "C83": -0.11, "C84": -0.05, "sum over the atoms from the gas": 0.14}, "work_function_eV": 2.99, "dipole_e_Å": 0.95, "other_bonds_since_the_reactants": "Ir65–C66 and Ir65–C71 parted"}, {"state": "the path's end", "is": "a minimum", "energy_eV": -1.0, "lengths_Å": {"Ir65–C81": 5.75, "Ir65–C82": 5.51, "Ir65–C83": 4.99, "Ir65–C84": 4.3, "Ir65–Cu49": 2.61, "C83–Cu64": 5.12}, "bonded_neighbours_Å": {"Cu49": "9 Cu at 2.52 to 2.60, Ir65 2.61", "Cu64": "Ir65 2.37, 9 Cu at 2.42 to 2.77", "Ir65": "C70 2.18, C71 2.19, C69 2.20, C66 2.20, C67 2.20, Cu64 2.37, Cu61 2.40, Cu49 2.61, Cu60 2.79", "C81": "H89 1.08, C82 1.34, C80 1.50", "C82": "H90 1.08, C81 1.34, C83 1.46", "C83": "H91 1.09, C84 1.34, C82 1.46", "C84": "H92 1.09, C83 1.34, C79 1.50"}, "bader_charges_e": {"Cu49": 0.03, "Cu64": -0.04, "Ir65": -0.01, "C81": -0.04, "C82": -0.03, "C83": -0.04, "C84": -0.06, "sum over the atoms from the gas": -0.07}, "work_function_eV": 3.72, "dipole_e_Å": 0.59, "other_bonds_since_the_reactants": "Cu60–Ir65, Cu61–Ir65 and Cu64–Ir65 formed"}]}, {"sort": "scission of one of its C–H bonds", "equation": "Ir(MeCp)(chd) → C₁₂H₁₄Ir* + H*, by C–H scission", "reacting_bonds": {"where_the_path's_search_began": "at a C bonded to two C, one H and one Ir, over one Cu atom", "bonds_to_break": ["C66–H72"], "pairs_that_the_search_drew_together": ["H72–Cu60", "C66–Cu60"]}, "outcome": "One saddle was found on the path. The product has a lower form, which a learned potential found and DFT relaxed, and the way to it wasn't calculated. The reaction energy is that form's.", "values": [{"quantity": "barrier, from the bound molecule to the highest saddle", "eV": {"r²SCAN+rVV10": 1.04, "optB88-vdW": 1.2, "rev-vdW-DF2": 1.15, "RPBE": 1.78}, "agreement": "The slab's 3 methods with dispersion span 0.16 eV, or 15% of r²SCAN+rVV10's value."}, {"quantity": "energy of the highest saddle, from the reactants apart", "eV": {"r²SCAN+rVV10": 0.12, "optB88-vdW": 0.38, "rev-vdW-DF2": 0.48, "RPBE": 2.26}, "agreement": "The slab's 3 methods with dispersion agree on the sign, and span 0.36 eV, or 300% of r²SCAN+rVV10's value. RPBE, without dispersion, has the same sign as r²SCAN+rVV10."}, {"quantity": "reaction energy with all the products on the surface, from the reactants apart", "eV": {"r²SCAN+rVV10": -0.84, "optB88-vdW": -0.42, "rev-vdW-DF2": -0.31, "RPBE": 1.65}, "agreement": "The slab's 3 methods with dispersion agree on the sign, and span 0.53 eV, or 63% of r²SCAN+rVV10's value. RPBE, without dispersion, has the opposite sign to r²SCAN+rVV10."}], "states": [{"state": "the saddle", "is": "a saddle", "energy_eV": 0.12, "lengths_Å": {"C66–H72": 1.73, "H72–Cu60": 1.67, "C66–Cu60": 1.99}, "imaginary_wavenumber_per_cm": 927, "bonded_neighbours_Å": {"Cu60": "H72 1.67, C66 1.99, 9 Cu at 2.52 to 2.63", "C66": "C71 1.45, C67 1.45, Cu60 1.99, Ir65 2.27", "H72": "Cu60 1.67"}, "bader_charges_e": {"Cu60": 0.18, "C66": -0.29, "H72": -0.08, "sum over the atoms from the gas": -0.3}, "work_function_eV": 3.56, "dipole_e_Å": 0.67}, {"state": "the settled product", "bonded_neighbours_Å": {"Cu60": "C66 2.06, 9 Cu at 2.48 to 2.78", "C66": "C71 1.47, C67 1.47, Cu60 2.06, Cu61 2.09, Ir65 2.26", "H72": "Cu49 1.73, Cu52 1.73, Cu53 1.74"}, "bader_charges_e": {"Cu60": 0.18, "C66": -0.4, "H72": -0.31}, "work_function_eV": 3.3, "dipole_e_Å": 0.8}]}], "rates": {"about": "Rates are by transition-state theory, from each named method's energies on r²SCAN+rVV10's structures, with a value for each temperature. The spread is the range of the methods' logarithms. rev-vdW-DF2 and optB88-vdW are close kin, so their agreement shows little. Gases are ideal, with their translation, rigid rotation, symmetry number and spin. Calculated vibrations are r²SCAN+rVV10's harmonic ones, of the whole molecule and of the surface's light atoms that it engages. A small imaginary one counts as real, and any under 50 cm⁻¹ is raised to that. Estimated vibrations come from a rule of ours, which turns a gas's rigid motions into soft vibrations and is fitted to calculated ones, so their prefactors are only typical ones. On 919 calculated states, most of them outside that fit, it misses the free energy's thermal part by 12% on average (about 13-fold in a rate at 280 °C), and by far more with bulky ligands, so it's shifted to match a like calculated state where there is one. Every site is taken to cover 0.2 nm², to match the calculated one, to ignore its neighbours and to trap each molecule that strikes it while it's empty. Desorption follows from that by detailed balance. “At once” marks a constant over kT/h, about 10¹³ s⁻¹, where this theory fails and no spread is given. A reaction's rate is how fast an unreacted site is converted for good, if that were its only reaction. A product can fall back until its by-product leaves, or until a further step uses it up, which is assumed to take a second. Only the time that a site spends unreacted is counted, so a rate can exceed that step's. An H atom that splits off an arriving molecule on a metal is assumed not to return. The rate includes the wait for a molecule, so it can't exceed the collisions, and methods that all reach that limit may still differ on the barrier. Tunnelling, other conformers and a weakly bound molecule's free gliding are left out, so the spread isn't the whole error. These are single steps on an ideal face, and not rates of growth.", "celsius": [150, 250, 350, 450], "gas_pressure_Pa": 10, "log10_collisions_with_a_site_per_second": [4.1, 4.1, 4.1, 4.0], "the_whole_molecule": {"vibrations": "calculated", "entropy_of_adsorption_J_per_mol_K_at_250_C_and_1_bar": -179, "desorption": {"log10_prefactor_per_second_at_250_C": 17.2, "arrhenius_activation_energy_eV_at_250_C": {"r²SCAN+rVV10": 0.83, "rev-vdW-DF2": 0.58, "optB88-vdW": 0.73}, "log10_rate_constant_per_second": {"r²SCAN+rVV10": [7.3, 9.2, 10.5, 11.4], "rev-vdW-DF2": [10.3, 11.7, 12.6, 13.2], "optB88-vdW": [8.5, 10.2, 11.3, 12.1], "spread": [3.0, 2.5, 2.1, 1.8]}}, "log10_share_of_sites_taken_if_it_did_not_react": {"r²SCAN+rVV10": [-3.2, -5.2, -6.5, -7.4], "rev-vdW-DF2": [-6.2, -7.6, -8.5, -9.1], "optB88-vdW": [-4.4, -6.1, -7.3, -8.1], "spread": [3.0, 2.4, 2.0, 1.7]}}, "reactions": [{"equation": "Ir(MeCp)(chd) → Ir(chd)* + MeCp*", "note": "By r²SCAN+rVV10 at 450 °C its product mostly falls back, so its rate rests on the assumed further step, and would be higher if that is quicker, as when its parts move apart on the metal or one of them desorbs.", "vibrations": "calculated", "over_its_transition_state_from_the_bound_molecule": {"log10_prefactor_per_second_at_250_C": 12.7, "arrhenius_activation_energy_eV_at_250_C": {"r²SCAN+rVV10": 0.83, "rev-vdW-DF2": 0.87, "optB88-vdW": 0.81}, "log10_rate_constant_per_second": {"r²SCAN+rVV10": [2.9, 6.0, 7.0], "rev-vdW-DF2": [4.3, 5.7, 6.6], "optB88-vdW": [3.1, 5.0, 6.2, 7.1]}}, "log10_reverse_rate_constant_per_second": {"r²SCAN+rVV10": [-5.7, -2.2, 0.2, 1.9], "rev-vdW-DF2": [-1.9, 0.8, 2.7, 4.1], "optB88-vdW": [-1.6, 1.1, 3.0, 4.3], "spread": [4.1, 3.3, 2.8, 2.4]}, "log10_rate_of_first_reaching_its_product_per_site_per_second": {"r²SCAN+rVV10": [-0.3, -0.4, -0.4, -0.4], "rev-vdW-DF2": [-3.9, -3.3, -2.8, -2.5], "optB88-vdW": [-1.3, -1.2, -1.1, -1.0], "spread": [2.9, 2.4, 2.1]}, "log10_rate_per_site_per_second_if_it_were_the_only_reaction": {"r²SCAN+rVV10": [-0.3, -0.4, -0.8], "rev-vdW-DF2": [-3.9, -4.2, -5.6, -6.6], "optB88-vdW": [-1.3, -2.4, -4.1, -5.3]}}, {"equation": "Ir(MeCp)(chd) → Ir(MeCp)* + chd*", "note": "By r²SCAN+rVV10 at 250 °C its product mostly falls back, so its rate rests on the assumed further step, and would be higher if that is quicker, as when its parts move apart on the metal or one of them desorbs.", "vibrations": "calculated and estimated", "over_its_transition_state_from_the_bound_molecule": {"log10_prefactor_per_second_at_250_C": 12.8, "log10_rate_constant_per_second": {"r²SCAN+rVV10": [1.2, 3.4, 4.9, 6.0], "rev-vdW-DF2": [1.6, 3.8, 5.2, 6.3], "optB88-vdW": [2.7, 6.0, 6.9]}}, "log10_rate_per_site_per_second_if_it_were_the_only_reaction": {"rev-vdW-DF2": [-4.6, -4.9, -6.0, -6.7], "optB88-vdW": [-1.7, -3.3, -4.4]}}, {"equation": "Ir(MeCp)(chd) → C₁₂H₁₄Ir* + H*, by C–H scission", "note": "By r²SCAN+rVV10 at 150 °C its H could return within a second, so its rate holds only if that H is carried off.", "vibrations": "calculated and estimated", "over_its_transition_state_from_the_bound_molecule": {"log10_prefactor_per_second_at_250_C": 12.5, "arrhenius_activation_energy_eV_at_250_C": {"r²SCAN+rVV10": 0.83, "rev-vdW-DF2": 0.94, "optB88-vdW": 0.99}, "log10_rate_constant_per_second": {"r²SCAN+rVV10": [2.6, 4.4, 5.7, 6.7], "rev-vdW-DF2": [1.3, 3.4, 4.9, 5.9], "optB88-vdW": [0.7, 2.9, 4.5, 5.6], "spread": [1.9, 1.5, 1.2, 1.1]}}, "log10_reverse_rate_constant_per_second": {"r²SCAN+rVV10": [2.4, 4.3, 5.6, 6.5], "rev-vdW-DF2": [4.4, 5.9, 6.9, 7.7], "optB88-vdW": [4.3, 5.8, 6.9, 7.6], "spread": [1.6, 1.3, 1.2]}, "log10_chance_that_a_colliding_molecule_reacts_before_it_leaves": {"r²SCAN+rVV10": [-4.8, -4.8, -4.8], "rev-vdW-DF2": [-9.1, -8.3, -7.7, -7.2], "optB88-vdW": [-7.8, -7.3, -6.9, -6.5]}, "log10_rate_per_site_per_second_if_it_were_the_only_reaction": {"r²SCAN+rVV10": [-0.6, -0.7, -0.7, -0.7], "rev-vdW-DF2": [-4.9, -4.2, -3.2], "optB88-vdW": [-3.7, -3.2, -2.8, -2.5]}}]}, "run_times": ["placing of the adsorbate's starts, by geometry alone: 5 s on 4 vCPUs (AMD EPYC).", "relaxations with a learned potential, and not DFT, 2 runs (92 atoms): 1 to 27 s each on one shared H100.", "anneals by molecular dynamics, and relaxations with a learned potential, and not DFT, 4 runs (92 atoms): 47 to 71 s each on one shared H100.", "search for poses with the learned potential PET-MAD-S 1.6.0 and D3 (92 atoms): 971 s on 16 vCPUs (Intel Xeon).", "r²SCAN+rVV10 relaxation, with the learned potential PET-MAD choosing the steps, 11 runs (64 to 92 atoms): 93 to 1,259 s each on 16 vCPUs (AMD EPYC, Intel Xeon).", "r²SCAN+rVV10 single point, with a search for lower electronic states, 21 runs (64 to 92 atoms): 604 to 3,007 s each on 16 vCPUs (AMD EPYC, Intel Xeon).", "r²SCAN+rVV10 relaxation of a molecule in the DFT code, with the learned potential PET-MAD choosing the steps (28 atoms): 173 s on 16 vCPUs (Intel Xeon).", "r²SCAN+rVV10 single point of a molecule in the DFT code, with a search for lower electronic states (28 atoms): 47 s on 16 vCPUs (AMD EPYC).", "search for the step's paths with the learned potential PET-MAD and D3(BJ), 3 runs (92 atoms): 2,609 to 9,434 s each on 16 vCPUs (AMD EPYC).", "r²SCAN+rVV10 search for saddles and their ends in the DFT code, with the learned potential PET-MAD choosing the steps, 3 runs (92 atoms): 4,847 to 6,048 s each on 32 vCPUs (AMD EPYC, Intel Xeon).", "r²SCAN+rVV10 search for saddles and their ends in the DFT code, with the learned potential PET-MAD choosing the steps, 2 runs (92 atoms): 5,734 to 7,123 s each on 16 vCPUs (AMD EPYC, Intel Xeon).", "rev-vdW-DF2 single point of a molecule in the DFT code, with a search for lower electronic states (28 atoms): 35 s on 16 vCPUs (AMD EPYC).", "optB88-vdW single point of a molecule in the DFT code, with a search for lower electronic states (28 atoms): 21 s on 16 vCPUs (AMD EPYC).", "RPBE single point of a molecule in the DFT code, with a search for lower electronic states (28 atoms): 169 s on 16 vCPUs (Intel Xeon).", "rev-vdW-DF2 single point, with a search for lower electronic states, 4 runs (64 to 92 atoms): 406 to 1,433 s each on 16 vCPUs (AMD EPYC, Intel Xeon).", "optB88-vdW single point, with a search for lower electronic states, 4 runs (64 to 92 atoms): 259 to 1,371 s each on 16 vCPUs (AMD EPYC, Intel Xeon).", "RPBE single point, with a search for lower electronic states, 4 runs (64 to 92 atoms): 323 to 665 s each on 16 vCPUs (AMD EPYC).", "rev-vdW-DF2 single points on 6 structures in the DFT code, with a search for lower electronic states (92 atoms): 7,683 s on 16 vCPUs (Intel Xeon).", "optB88-vdW single points on 6 structures in the DFT code, with a search for lower electronic states (92 atoms): 2,860 s on 16 vCPUs (AMD EPYC).", "RPBE single points on 6 structures in the DFT code, with a search for lower electronic states (92 atoms): 3,393 s on 16 vCPUs (AMD EPYC).", "rev-vdW-DF2 single points on 5 structures in the DFT code, with a search for lower electronic states (92 atoms): 2,495 s on 16 vCPUs (AMD EPYC).", "optB88-vdW single points on 5 structures in the DFT code, with a search for lower electronic states (92 atoms): 4,507 s on 16 vCPUs (Intel Xeon).", "RPBE single points on 5 structures in the DFT code, with a search for lower electronic states (92 atoms): 2,389 s on 16 vCPUs (AMD EPYC).", "rev-vdW-DF2 single points on 3 structures in the DFT code, with a search for lower electronic states (92 atoms): 2,310 s on 16 vCPUs (Intel Xeon).", "optB88-vdW single points on 3 structures in the DFT code, with a search for lower electronic states (92 atoms): 1,731 s on 16 vCPUs (AMD EPYC).", "RPBE single points on 3 structures in the DFT code, with a search for lower electronic states (92 atoms): 1,158 s on 16 vCPUs (AMD EPYC).", "r²SCAN+rVV10 force constants by finite differences in the DFT code, 11 runs (28 to 92 atoms): 1,868 to 18,741 s each on 16 vCPUs (AMD EPYC, Intel Xeon)."]}